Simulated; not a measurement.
{"formula": "CsCdBr2F", "space_group": "P4/mmm", "property": "refractive index and optical absorption", "method": {"name": "r²SCAN+rVV10 by independent particles, moved to HSE06's gap, without excitons, local fields, phonons or spin–orbit coupling", "program": "dft", "known_error": "In our tests on 54 crystals with direct gaps over 1.2 eV, it missed the refractive index measured below the gap by 3% on average, while Abbe numbers were about a quarter too high, and absorption near the edge was often only half the measured."}, "notes": ["The onsets share the error of HSE06's gap. In our tests on 31 oxides and halides of Zn, Cd, Ga, In, Ge, Sn or Sb, HSE06's gap was nearly always narrower than the measured one, by 0.55 eV on average.", "The remaining notes are on the crystal's structure and ground state.", "The gap of a halide in r²SCAN+rVV10 is typically 25 to 35% too narrow, by our tests."], "structure": {"cell": {"a": 5.622, "c": 4.39}, "sites": [["Cs", "1a", 0, 0, 0], ["Cd", "1d", 0.5, 0.5, 0.5], ["Br", "2e", 0, 0.5, 0.5], ["F", "1c", 0.5, 0.5, 0]], "relaxed_in": "r²SCAN+rVV10", "starting_structure": "a calculated one from the Alexandria database"}, "values": {"refractive_index_at_long_wavelengths": 1.83, "electronic_permittivity": 3.33, "refractive_index_at_589_nm": 1.87, "refractive_index_at_589_nm_by_polarisation": {"across c": 1.91, "along c": 1.77}, "birefringence_at_long_wavelengths": 0.123, "birefringence_at_589_nm": 0.144, "abbe_number": 26, "onset_of_direct_absorption_at_1_per_μm_eV": 3.43, "onset_above_band_gap_eV": 0.59, "onset_of_direct_absorption_at_10_per_μm_eV": 5.0, "direct_absorption_at_589_nm_per_μm": 0, "efficiency_of_an_ideal_solar_cell_0.5_μm_thick_by_direct_absorption_percent": 1.2}, "ground_state": {"method": "r²SCAN+rVV10", "program": "dft", "energy_above_hull_meV_per_atom": 58, "magnetic_order": "none"}, "notes_on_the_results": {"notes": ["Every transition is moved up by 0.72 eV, which makes the least direct gap 3.34 eV, as in HSE06. The band gap in HSE06 is 2.84 eV, and without phonons nothing is absorbed between the two.", "The transition across r²SCAN+rVV10's least direct gap, at Γ, is forbidden or nearly so: its Kane energy 2|p|²/m is under 0.01 eV. The first transition at that point whose mean Kane energy is 1 eV or more lies 0.05 eV higher.", "Some polarisation reaches 1 per μm at 3.42 eV, and at 3.52 eV all of them do, a spread of 0.10 eV. By axis, it is first reached at 3.42 eV across c and 3.52 eV along c.", "Up to 10 eV, the mean ε₂, smoothed by 0.1 eV, has a peak of 2.7 at 6.8 eV.", "Sunlight (AM1.5G) offers 2.8 mA/cm² above the band gap of 2.84 eV, of which a film 500 nm thick on a mirror, with no reflection at its front, absorbs 0.5 by direct transitions. With only the radiative loss of a perfect absorber with that gap, a film's efficiency would be 1.2%. With so indirect a gap a real film also absorbs with a phonon's help, as silicon does, and could be far more efficient."]}, "run_times": {"this_property": ["HSE06 single point with band energies (5 atoms, 64 k-points, bands at 1 k-point): 10 s on 16 vCPUs (Intel Xeon).", "r²SCAN+rVV10 single point with independent-particle optics (5 atoms, 175 k-points, 51 bands, k·p interpolation between the k-points): 37 s on 4 vCPUs (Intel Xeon).", "r²SCAN+rVV10 single point with independent-particle optics (5 atoms, 175 k-points, 1 k-point for the optics, 12 empty bands): 12 s on 4 vCPUs (Intel Xeon).", "Together these used 5.9 vCPU-minutes."]}}